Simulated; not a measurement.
{"formula": "Sr6Fe(CN2)2N3", "space_group": "P2_12_12", "property": "surface energy and band edges", "of": {"face": "(1 1 0)", "terminations": ["Sr, with N at 0.35 Å beneath it as cut", "2 Sr, with N at 0.54 Å beneath it as cut"]}, "method": {"name": "r²SCAN on a slab, with HSE06 for the band edges that are marked so", "program": "dft"}, "notes": ["The cut breaks 17.6 Sr–N (2.56 to 3.15 Å) and 1.5 Sr–C (2.73 Å) bonds per nm², for the two new faces together.", "The slab's two sides differ, so its energy and stress are their means, and any pair of numbers is in the order of the terminations.", "The slab is bare and stoichiometric. A learned potential (PET-OMat) chose its cut and starting positions, from which r²SCAN relaxed it, with its middle held.", "The remaining notes are on the crystal's structure and ground state.", "r²SCAN can choose the wrong magnetic order, or give one to a crystal that really has none."], "caution": "Some of these results are doubtful; see the notes after them.", "values": {"mean_surface_energy_J_per_m2": null, "ionisation_energy_eV": null, "electron_affinity_eV": null}, "structure": {"cell": {"a": 9.91, "b": 14.722, "c": 3.851}, "sites": [["Sr", "4c", 0.0712, 0.3903, 0.4457], ["Sr", "4c", 0.099, 0.8333, 0.9858], ["Sr", "4c", 0.244, 0.5572, 0.9459], ["Fe", "2a", 0, 0, 0.5181], ["C", "4c", 0.2266, 0.2195, 0.6794], ["N", "2b", 0, 0.5, 0.9384], ["N", "4c", 0.1333, 0.2484, 0.8591], ["N", "4c", 0.1681, 0.9448, 0.5221], ["N", "4c", 0.1712, 0.6922, 0.4713]], "relaxed_in": "r²SCAN", "starting_structure": "a measured one from the Crystallography Open Database", "slab": {"atoms": 192, "thickness_A": 24.7, "surface_cell": {"a": 3.85, "b": 35.49, "gamma": 90.0}}}, "ground_state": {"method": "r²SCAN", "program": "dft", "energy_above_hull_meV_per_atom": 0, "magnetic_order": "antiferromagnetic", "kind_of_order_is_decided_in_this_method": false}, "notes_on_the_results": {"notes": ["The slab, or the cell that it's set against, may not have kept the crystal's state of spins and orbitals, since the slab has under a quarter of that cell's gap. So its figures are unreliable, and none is given as a value.", "The remaining notes are on the crystal's structure and ground state.", "Without a U, the gap in r²SCAN of a compound with moments on an open d shell can be several times too narrow."], "on_the_method": {"known_error": "None applies, since it gives no value."}}, "run_times": {"this_property": ["The learned potential PET-OMat, first guess at the structure, which DFT may not use (64 atoms): 21 s on 4 vCPUs (AMD EPYC).", "The learned potential PET-OMat, screening and relaxations of candidate slabs, 5 runs: from 9 s (at most 96 atoms) to 24 min (at most 200 atoms, 8 faces) on 16 vCPUs, summing to 39 min.", "r²SCAN single point, 12 runs (spin-polarised): from 74 s (64 atoms, 5 k-points, cell with vacuum) to 34 min (192 atoms, 6 k-points, cell with vacuum) on 16 vCPUs (AMD EPYC), summing to 1.9 h.", "r²SCAN single point, 6 runs (30 k-points, spin-polarised, cell with vacuum): from 27 min (128 atoms) to 1.9 h (192 atoms) on 32 vCPUs, summing to 7.1 h.", "r²SCAN relaxation in a fixed cell, 5 runs (spin-polarised, cell with vacuum): from 3.0 min (64 atoms, 5 k-points, 8 steps) to 17 min (128 atoms, 5 k-points, 9 steps) on 16 vCPUs (AMD EPYC), summing to 61 min.", "r²SCAN relaxation in a fixed cell, 4 runs (20 k-points, spin-polarised, cell with vacuum): from 19 min (128 atoms, 5 steps) to 91 min (192 atoms, 7 steps) on 32 vCPUs, summing to 3.6 h.", "HSE06 single point with band energies (64 atoms, 6 k-points, bands at 2 k-points, spin-polarised): 2.6 min on 32 vCPUs (AMD EPYC).", "r²SCAN single point with band energies, 2 runs (spin-polarised): 49 s (64 atoms, 10 k-points, bands at 1 k-point) and 22 min (128 atoms, 16 k-points, bands at 16 k-points, cell with vacuum) on 16 vCPUs (AMD EPYC).", "HSE06 single point, 2 runs (128 atoms, 6 k-points, spin-polarised, cell with vacuum): 71 to 90 min each on 32 vCPUs (Intel Xeon).", "HSE06 single point (64 atoms, 5 k-points, spin-polarised, cell with vacuum): 12 min on 16 vCPUs (AMD EPYC).", "Together these used 495 vCPU-hours.", "These runs were for 4 cuts of its faces together."]}}